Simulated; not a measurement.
{"formula": "Ti3Sn7O20", "space_group": "Cmmm", "property": "point defect", "of": {"defect": "Sb on Sn's site", "site": ["Sn", "4l", 0, 0.5, 0.0995]}, "method": {"name": "DD-RSH-CAM supercell at one k-point, with the atoms held where r²SCAN left them after a search in PBEsol, and corrected for its size", "program": "Our DFT code for the hybrid's energies, with VASP 6.6.1 for the search and the defect's orbitals, our DFT code for the band gap and the permittivities, and pydefect 0.10.1 for the correction", "known_error": "Seventeen donors' levels were 0.19 eV from measured ones on average, but the six deeper than 0.1 eV were 0.4 off and the worst 1.7. Those checks against measurement, and any on this hybrid's levels in the notes, took its energies from VASP, and weren't repeated with our DFT code's, which are used here."}, "notes": ["Only the nearest neighbours are listed, so longer bonds may be left out.", "The remaining notes are on the crystal's structure and ground state.", "The gap in r²SCAN is typically 20 to 30% too narrow, by our tests."], "caution": "Some of these results are doubtful; see the notes after them.", "values": {"host_band_gap_eV": 5.1, "stable_charges": [1, 0], "transition_levels": [{"charges": "+1/0", "above_valence_band_eV": 3.69, "below_conduction_band_eV": 1.41}]}, "structure": {"cell": {"a": 6.657, "b": 6.662, "c": 15.678}, "sites": [["Ti", "2a", 0, 0, 0], ["Ti", "4l", 0, 0.5, 0.2995], ["Sn", "2c", 0.5, 0, 0.5], ["Sn", "4k", 0, 0, 0.1993], ["Sn", "4k", 0, 0, 0.3975], ["Sn", "4l", 0, 0.5, 0.0995], ["O", "4h", 0.1942, 0, 0.5], ["O", "4i", 0, 0.2972, 0], ["O", "8n", 0, 0.3088, 0.2032], ["O", "8n", 0, 0.3092, 0.3955], ["O", "8o", 0.1912, 0, 0.0959], ["O", "8o", 0.2029, 0, 0.2987]], "relaxed_in": "r²SCAN", "starting_structure": "a calculated one from the Materials Project"}, "ground_state": {"method": "r²SCAN", "program": "our DFT code", "energy_above_hull_meV_per_atom": 30, "magnetic_order": "none"}, "notes_on_the_results": {"notes": ["Charges from +1 to −1 were calculated, in a supercell of 120 atoms whose images lie 9.4 Å apart. There, at one mean-value k-point, away from Γ, VASP relaxed 13 defect structures with PBEsol, and then, with r²SCAN, the best at each charge that the defect held. A relaxation stops, often at its first step in the second functional, once it is predicted to gain under 4 meV more in the first or 8 meV in the second, and that gain is counted. One that runs out of steps may have up to 50 meV left. The size correction (after Kumagai and Oba) uses a static permittivity of 20 to 23 by axis. Of three sites it is on the one that is lowest at a charge of +1, by 0.01 and 0.16 eV in PBEsol. Its other charges were started only there, and on another site its levels may differ. Of the four sites that Sn has, only three were calculated.", "VASP then ran DD-RSH-CAM on four of the defect's structures and on the perfect cell, with the atoms held. Those are the states that were stable in r²SCAN or might become so, and the hybrid hasn't tested any other charge. The valence-band top is the perfect cell's highest level, moved by r²SCAN's step from its k-point to the true top, and the gap of 5.1 eV is DD-RSH-CAM's by our DFT code. These values leave out spin–orbit coupling, which hardly changes the ground state's gap. DD-RSH-CAM's share of exact exchange falls from 100% at short range to 21% at long range, which is the inverse of the crystal's electronic permittivity, and is half way between at 0.3 Å. Where a band edge is made of d levels whose shell isn't full, DD-RSH-CAM's gap can be far too wide: by 1 to 3 eV in the monoxides from MnO to NiO (Liu et al., 2020, J. Phys.: Condens. Matter 32, 015502). In our tests it is 0.7 eV too wide in TiO₂, whose shell is empty, and in LiCoO₂, whose cobalt has no moment, it is 6.5 eV where HSE06 gives 4.2. Our DFT code then ran each of VASP's DD-RSH-CAM supercells again, with its own PAW files, starting from VASP's spins, and sought no other spin. The hybrid's energies and forces, the potentials for its size corrections and the perfect cell's levels are all our DFT code's. VASP's runs give only the shapes and heights of the defect's orbitals, which decide whether a state counts, and the atoms' shares of the spin.", "As the Fermi level rises through the gap, the defect's charge goes from +1 to 0. (+1/0) lies 3.69 eV above the valence-band top and 1.41 eV below the conduction-band bottom. No negative state was found to be stable in the gap (though −1 misses by under 0.01 eV).", "Counting from the valence-band top, the study from r²SCAN's energies, in HSE06's gap of 3.7 eV, has (+1/0) at 3.10 eV; (0/−1) unsettled at 3.69 eV. That puts (+1/0) 0.61 eV below HSE06's conduction-band bottom. That study's energy at a charge of 0 isn't plain r²SCAN's, whose self-interaction tends to spread a carrier. The trapped electron's energy is taken from its orbital, as calculated in the same structure without that carrier. That study's figures are by VASP.", "At a charge of +1, it has 6 O at 2.00 Å, where Sn had 6 O at 2.06 Å. At a charge of 0, with one unpaired electron and 88% of the atoms' spin on one Ti, it has 6 O at 1.97 to 2.01 Å, where Sn had 6 O at 2.06 Å.", "At a charge of −1, DD-RSH-CAM leaves a force of 0.9 eV/Å, net of any in the perfect cell, on an atom of a localised state that misses being stable by 0.00 eV, so that state might gain up to some tenths of an eV by relaxing. With self-interaction taken out, the study in r²SCAN traps an electron 0.61 eV from the conduction-band bottom, at a charge of 0. Methods can differ by half an eV or more on such a carrier, even on one structure."]}, "run_times": {"this_property": ["Our DFT code, r²SCAN DFPT permittivity and Born charges with their ground state (30 atoms, 50 k-points, further k-points of its own for the field's response): 46 s on 16 vCPUs (AMD EPYC).", "Our DFT code, RPA@r²SCAN dielectric matrix at one q-point with its ground state (30 atoms, 4 k-points, 1,450 empty bands, 150 eV screening cutoff): 64 s on 16 vCPUs (AMD EPYC).", "Our DFT code, DD-RSH-CAM single point (30 atoms, 36 k-points): 2.9 min on 16 vCPUs (AMD EPYC).", "Our DFT code, DD-RSH-CAM's screened stand-in single point with band energies (30 atoms, 36 k-points, bands at 2 k-points): 3.4 min on 16 vCPUs (AMD EPYC).", "Our DFT code, r²SCAN single point (30 atoms, 32 k-points): 15 s on 4 vCPUs (Intel Xeon 6975P-C).", "Our DFT code, HSE06 single point with band energies (30 atoms, 36 k-points, bands at 2 k-points): 78 s on 16 vCPUs (AMD EPYC 9R45).", "Our DFT code, r²SCAN single point with band energies (30 atoms, 50 k-points, bands at 4 k-points): 11 s on 4 vCPUs (AMD EPYC 9R45).", "Our DFT code, r²SCAN DFPT Γ-point phonons, permittivity and Born charges with their ground state (30 atoms, 50 k-points, further k-points of its own for the field's response): 5.3 min on 4 vCPUs (AMD EPYC 9R45).", "pydefect, finite-size charge corrections, 22 runs: 2 to 8 s each on 4 vCPUs, summing to 71 s.", "pydefect, finite-size charge corrections, 2 runs: 2 to 4 s each on 16 vCPUs (AMD EPYC).", "Our DFT code, DD-RSH-CAM single point of a supercell, 5 runs (120 atoms, 1 k-point): from 9.8 min to 50 min (spin-polarised) on 4 vCPUs (Intel Xeon), summing to 1.9 h.", "Its runs, timed or not, include those on the perfect crystal, and the semilocal search for the defect's structures."]}}